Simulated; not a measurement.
{"fragment": "SiH3N(CH3)2", "formula": "SiC2H9N", "covered_by": "Ti*, 24 in the cell, or 17.6 a nm²", "face": "C54-TiSi₂(111)", "about": "Part of a network of reactions for the thermal atomic layer deposition of TiSi2 on itself. The slab was cut from the crystal at rev-vdW-DF2's lattice (a = 4.805, b = 8.267, c = 8.541 Å), and is 6.9 Å thick, with its lowest 42% of atoms held and Si outermost. In rev-vdW-DF2 it had the lowest surface energy of 26 endings of 9 low-index faces that aren't polar, each in its smallest cell, at chemical potentials midway between those of the film's equilibria with its two neighbouring solids. In rev-vdW-DF2's tests of this slab with Cl, CO and an adatom, a finer k-mesh than the energies' moved an energy of adsorption by up to 0.01 eV (1.1%), a wider cell (where the site was the same) by 0.006 eV (0.5%), and more held layers by 0.04 eV (3.5%), where the percentages are of those energies' mean size. The film is taken to be this form of the crystal, though it may grow in another, or be amorphous.", "method": "Plane-wave PAW DFT in our DFT code. rev-vdW-DF2 made the structures and vibrations, from starts that learned potentials proposed, and r²SCAN+rVV10, optB88-vdW and RPBE are single points on those structures. optB88-vdW is close kin to rev-vdW-DF2, so their agreement shows little. RPBE has no dispersion, so it binds large fragments too weakly, to the slab and to each other. A star marks what is adsorbed. Energies are electronic, with no zero-point energy unless they say so. PET-MAD ran with D3 dispersion. The slab is Ti24Si48, with its lowest 30 atoms held, in a cell of 1.36 nm² by 27.5 Å, with a dipole correction. Its k-mesh is 2×2 shifted for structures and 3×3 for energies, which are extrapolated from a Gaussian smearing of 0.2 eV. Each energy had a search for lower electronic states. rev-vdW-DF2's also tested for a magnet, and the other methods have spin only where it found one. In a bond or a structure the slab's atoms are marked (s) and the layer's (l), and z is from the slab's highest atom under the layer alone. Atoms count as bonded within 1.22 times the sum of their covalent radii plus 0.1 Å, and hollows of different stacking aren't told apart. Wavenumbers are with the slab held still, so by the reduced mass the stretch of a bond to one of its atoms is too low, by up to about half where that atom is much the lighter. The layer is held still too, so the stretch of a heavy atom's bond to one of its light atoms can be several times too low. The layer serves as the surface. Its atoms stay near their places in the lowest arrangement found in which all touch the slab, and none of the slab's moves by over about 1.8 Å. Each energy is taken against that layer alone. Whatever the equation names is added to the whole layer. Whether such a layer would form, or last at a process's temperature, isn't tested here.", "the_layer_alone_in_rev-vdW-DF2": {"copies_by_their_bonds": {"Ti to 2 Si": 6, "Ti to 1 Si": 6, "Ti to 4 Si and 2 Ti": 6, "Ti to 3 Si and 1 Ti": 6}, "contacts_of_bonding_length_between_copies": {"Ti–Ti": 78}, "it_rebuilds_the_face": "It moves atoms of the slab by up to about 0.9 Å."}, "known_errors": ["Against 9 binding energies of H, O and small molecules on Ru, Rh and Ir, derived from measurements, the mean absolute error was 0.33 eV (29% of the mean size) in rev-vdW-DF2, 0.49 (43%) in r²SCAN+rVV10, 0.33 (29%) in optB88-vdW and 0.29 (25%) in RPBE. In rev-vdW-DF2, all of them were too strong. RPBE's error is mostly that of NH₃ and two alkanes, which it binds too weakly or not at all. In rev-vdW-DF2, 7 differences between them of over 0.2 eV (0.61 on average) were 25% off, and 100% had the right sign. So rev-vdW-DF2 missed our pass mark (0.2 eV and 25%, with differences under 50% off and 85% right in sign). Trends between faces are barely tested. No measured case had a halogen, a precursor or a large ligand, or was on Mo or a compound.", "That check is of clean faces. Among spectators only two values were checked, water's binding among O on Ru and CO's barrier to burning among O on Rh (with 0.44 of a layer, against the measured 0.5), and the mean absolute error was 0.18 eV (20% of the mean size) in rev-vdW-DF2, 0.33 (37%) in r²SCAN+rVV10, 0.18 (21%) in optB88-vdW and 0.27 (30%) in RPBE. These are too few for a pass.", "A lower arrangement may exist. A fragment that is no step's reactant has seldom had such a start.", "Of 161 random states and tops on covered faces, a search twice as long from another seed found one lower by over 0.1 eV for 29 (18%), by 1.12 eV at most, and only a higher one for 25. It found one for 1 of the 2 that had none.", "In 14 random cases with no spin in the narrower cells, VASP's r²SCAN+rVV10 gave the saddles' heights over their two ends within 0.008 eV of this program's on average (1.0% of their mean size), and 0.04 eV at worst."], "search": "The learned potential PET-MAD relaxed 112 starts, and then 64 changes to the lowest. The starts brought the free molecule down onto the layer, and as that could bond its centre to the surface, 48 more were docked. Another learned potential relaxed the lowest again, with more starts. DFT relaxed 5 of the proposed structures.", "reaction": "SiH3N(CH3)2(g) → SiH3N(CH3)2*", "its_energy_eV": {"covered": {"rev-vdW-DF2": -2.7, "r²SCAN+rVV10": -2.81, "optB88-vdW": -2.65, "RPBE": -1.52, "range": "1.29 eV, 53% of their mean size (0.16 eV without RPBE)", "signs": "agree"}}, "in_rev-vdW-DF2": {"bonded": "N to 1 Ti; Si to 4 Ti; H to 2 Ti; H to 1 Ti", "bonds_to_the_slab_Å": {"N5–Ti(l)": [2.15], "Si10–Ti(l)": [2.59, 2.64, 2.75, 3.1], "H11–Ti(l)": [1.97, 1.99], "H13–Ti(l)": [2.0]}, "own_bonds_Å": {"C1–N5": 1.47, "N5–C6": 1.45, "N5–Si10": 1.93, "Si10–H11": 1.81, "Si10–H12": 1.51, "Si10–H13": 1.61}, "bader_charge_e": -1.42, "bader_charges_e": {"C1": 0.29, "N5": -1.35, "C6": 0.26, "Si10": 1.39}, "work_function_eV": {"the_layer_alone": 3.52, "with_it": 3.39}, "moment_of_the_cell_μB": {"the_layer_alone": 4.54, "with_it": 2.41}, "wavenumbers_cm-1": "86 99 127 160 186 213 268 315 335 355 395 468 480 701 741 871 893 985 1026 1056 1073 1109 1132 1168 1201 1338 1400 1425 1426 1442 1453 1506 2030 2662 2762 2892 2896 2953 2974", "structure_Å": "C1 0.00 0.00 5.39; H2 -0.41 -0.31 6.38; H3 1.01 -0.44 5.30; H4 0.10 1.10 5.37; N5 -0.85 -0.47 4.29; C6 -2.18 0.12 4.32; H7 -2.62 0.14 5.34; H8 -2.17 1.19 3.97; H9 -2.88 -0.48 3.69; Si10 -0.70 -2.35 3.89; H11 -0.61 -4.00 3.15; H12 -0.24 -2.78 5.26; H13 -2.26 -2.71 4.05; Ti(l) 0.28 -0.36 2.47; Ti(l) 0.41 -3.17 1.70; Ti(l) -2.47 -3.89 2.45; Ti(l) -1.60 -1.77 0.98"}, "notes": ["So that value says nothing of the layer's effect, and isn't given."], "doubts": ["Some of these results are doubtful; see the notes after them."], "notes_on_the_results": {"doubts": ["SiH3N(CH3)2* had the program's warning on its electronic state: changed order.", "In rev-vdW-DF2 2 of 5 starts of SiH3N(CH3)2* didn't stay as they were. The lowest of those became SiH2N(CH3)2* + H*, 0.98 eV below the given state, which may be short-lived.", "On PET-MAD 86 of 112 starts of SiH3N(CH3)2* broke up, so it may split as it lands. Its state is only the lowest that stayed whole."]}, "run_times": ["a search for a fragment's layers with the learned potential PET-MAD (104 atoms): 3,936 s on 16 vCPUs (AMD EPYC).", "anneals by molecular dynamics, and relaxations with a learned potential, and not DFT (96 atoms): 111 s on one shared H100.", "relaxations with a learned potential, and not DFT, 2 runs (96 to 109 atoms): 1 to 31 s each on one shared H100.", "rev-vdW-DF2 relaxation of a slab in our DFT code, 10 runs (96 to 109 atoms): 203 to 2,512 s each on 16 vCPUs (AMD EPYC, Intel Xeon).", "rev-vdW-DF2 single point on a slab in our DFT code, with a search for lower electronic states, 3 runs (96 atoms): 186 to 1,286 s each on 16 vCPUs (AMD EPYC).", "a search for a fragment's poses with the learned potential PET-MAD (109 atoms): 2,286 s on 16 vCPUs (Intel Xeon).", "r²SCAN+rVV10 single point on a slab in our DFT code, with a search for lower electronic states (96 atoms): 538 s on 16 vCPUs (AMD EPYC).", "optB88-vdW single point on a slab in our DFT code, with a search for lower electronic states (96 atoms): 367 s on 16 vCPUs (AMD EPYC).", "RPBE single point on a slab in our DFT code, with a search for lower electronic states (96 atoms): 251 s on 16 vCPUs (AMD EPYC).", "rev-vdW-DF2 single point on a slab in our DFT code, with a search for lower electronic states (109 atoms): 1,174 s on 32 vCPUs (Intel Xeon).", "rev-vdW-DF2 force constants of an adsorbate by finite differences in our DFT code, 3 runs (109 atoms): 1,000 to 2,893 s each on 16 vCPUs (AMD EPYC, Intel Xeon).", "r²SCAN+rVV10 single point on a slab in our DFT code, with a search for lower electronic states (109 atoms): 532 s on 32 vCPUs (AMD EPYC).", "optB88-vdW single point on a slab in our DFT code, with a search for lower electronic states (109 atoms): 242 s on 32 vCPUs (AMD EPYC).", "RPBE single point on a slab in our DFT code, with a search for lower electronic states (109 atoms): 161 s on 32 vCPUs (AMD EPYC)."]}